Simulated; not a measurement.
{"formula": "MgIr2Al", "space_group": "P4/mmm", "property": "optical response and colour of a metal", "method": {"name": "r²SCAN", "program": "dft", "known_error": "In our tests on 21 metals, its reflectance near 633 nm missed the measured one by 4 percentage points in the median, but by 19 to 28 in copper, TiN and AuAl₂, and in an earlier test by 38 in VN."}, "notes": ["The spectrum is that of independent particles, without local fields or spin–orbit coupling. The free electrons' damping isn't calculated, but taken as 0.1 eV. The transitions between bands are smeared by 0.1 eV, and their lifetimes, which would smooth peaks and dips, are left out.", "A reflectance is a flat surface's at normal incidence, and the colour is that of its mirror reflection in daylight. They and ε are means over polarisations. The film is free-standing and has that mean ε, and the sunlight is AM1.5G. The sphere is far smaller than the wavelength, and a value for a range is a mean over photon energy. The dip is the lowest clear local minimum from 390 to 750 nm, and its place is only rough.", "The lowest plasmon is taken as the first energy at which ε₁ rises through zero with an ε₂ under 2, or under 5 if that zero is sharp. The strongest peak of energy loss can lie far higher. Over 8 eV ε₁ often grazes zero, so the plasmon can be many eV wide, and another zero could have counted. Its energy hasn't been tested against measurement."], "values": {"unscreened_plasma_energy_of_free_electrons_eV": 7.24, "least_unscreened_plasma_energy_over_polarisations_eV": 7.08, "polarisation_of_plasmon_and_onset": "none, as they are those of the mean ε", "lowest_plasmon_eV": 19.75, "interband_onset_eV": null, "reflectance_percent": {"450 nm": 46, "550 nm": 46, "633 nm": 42, "650 nm": 41}, "permittivity_at_633_nm": {"ε1": 1.6, "ε2": 12}, "dip_in_reflectance": {"wavelength_nm": 680, "reflectance_percent": 40}, "interband_ε2": {"0.5 eV": 24, "0.75 eV": 6.6, "1 eV": 3.1, "1.25 eV": 2.8, "1.5 eV": 4.2, "2 eV": 12, "3 eV": 11, "5 eV": 6.3}, "colour_CIELAB": {"L*": 73, "a*": -2, "b*": -1, "C*": 3}, "sunlight_absorbed_by_an_opaque_piece_percent": 36, "daylight_through_a_10_nm_film_percent": 33, "width_of_hyperbolic_range_eV": 0.0, "absorption_of_a_small_sphere_in_water_um2_per_um3": {"400 to 700 nm": 20, "700 to 1350 nm": 9.5}, "mean_interband_ε2_from_800_to_2500_nm": 5.9}, "structure": {"cell": {"a": 3.021, "c": 6.141}, "sites": [["Mg", "1a", 0, 0, 0], ["Ir", "2h", 0.5, 0.5, 0.2642], ["Al", "1b", 0, 0, 0.5]], "relaxed_in": "r²SCAN", "starting_structure": "a calculated one from the Open Quantum Materials Database"}, "ground_state": {"method": "r²SCAN", "program": "dft", "energy_above_hull_meV_per_atom": 2, "magnetic_order": "none"}, "notes_on_the_results": {"notes": ["The free electrons' plasma energy is 7.24 eV (7.3 across c and 7.1 along c). The mean ε₁ first rises through zero at 1.79 eV, but with an ε₂ of 8.9 that is too damped to count as a plasmon. The lowest zero that is sharp, or has little loss, is the plasmon at 19.75 eV.", "Up to 8 eV, the mean ε₂ of the transitions between bands has local peaks of 13 at 2.3 eV and 7.2 at 6.2 eV. It is already over 1 at 0.3 eV, the lowest energy that is looked at, so no onset is given. A clear window, in which it stays under 1 just above the plasmon, is looked for only where the plasmon lies under 5 eV.", "At 633 nm, depending on the polarisation, it reflects 39% across c and 48% along c, a contrast of 9 points.", "Between 0.5 and 5 eV, a small sphere of it in water absorbs with its most prominent peak at 1.65 eV, where its cross-section for each volume is 26 μm² per μm³ and ε is −4.4 + 5.8i for the polarisation that absorbs most. By 5 eV that cross-section has risen further, to 62. The sphere's plasmon needs ε₁ near −3.5 and a small ε₂.", "From 2.05 eV to 3.04 eV, ε₁ is negative for one polarisation and positive for another, and that is the widest of several such stretches. But to count as hyperbolic it has to be larger in size than ε₂ in both, and no such range is 0.05 eV wide. Within that stretch it comes nearest at 2.43 eV, where ε is 1.0 + 13i across c and −1.1 + 14i along c."]}, "run_times": {"this_property": ["r²SCAN single point with independent-particle optics (4 atoms, 980 k-points, 29 empty bands, k·p interpolation between the k-points): 5.0 min on 4 vCPUs (AMD EPYC)."]}}